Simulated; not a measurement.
{"formula": "BaBiSe3", "space_group": "P2_12_12_1", "property": "refractive index and optical absorption", "method": {"name": "r²SCAN+rVV10 by independent particles, moved to HSE06's gap, without excitons, local fields, phonons or spin–orbit coupling", "program": "dft", "known_error": "In our tests on 54 crystals with direct gaps over 1.2 eV, it missed the refractive index measured below the gap by 3% on average, while Abbe numbers were about a quarter too high, and absorption near the edge was often only half the measured."}, "notes": ["Local fields, which are strong in a molecule or a molecular ion, would lower the index most along its bonds, and can halve the birefringence. If p, d or f levels of Bi form a band edge, spin–orbit coupling mixes them, which can brighten a weak or forbidden transition, though not one that parity forbids.", "The onsets share the error of HSE06's gap. In our tests on 56 compounds of Tl, Pb or Bi, HSE06 without spin–orbit coupling missed the measured gap by 0.5 eV on average, and was usually too wide.", "Coordinates of k are in the reciprocal axes of the conventional cell.", "The remaining notes are on the crystal's structure and ground state.", "Without spin–orbit coupling, the gap in r²SCAN+rVV10 of a compound of Pb, Bi or Po can be far wider than the real one, as it is in PbTe and Bi₂Te₃.", "With spin–orbit coupling a gap in r²SCAN+rVV10 is usually too narrow, so it needn't be nearer the real one than the gap without."], "caution": "Some of these results are doubtful; see the notes after them.", "values": {"refractive_index_at_long_wavelengths": 3.22, "electronic_permittivity": 10.4, "refractive_index_at_589_nm": 3.76, "refractive_index_at_589_nm_by_polarisation": {"along a": 3.78, "along b": 3.29, "along c": 4.26}, "birefringence_at_long_wavelengths": 0.53, "birefringence_at_589_nm": 0.974, "abbe_number": null, "onset_of_direct_absorption_at_1_per_μm_eV": 1.63, "onset_above_band_gap_eV": 0.43, "onset_of_direct_absorption_at_10_per_μm_eV": 1.82, "direct_absorption_at_589_nm_per_μm": 27, "efficiency_of_an_ideal_solar_cell_0.5_μm_thick_by_direct_absorption_percent": 21.0}, "structure": {"cell": {"a": 4.407, "b": 16.192, "c": 16.977}, "sites": [["Ba", "4a", 0.2421, 0.0368, 0.3316], ["Ba", "4a", 0.2152, 0.8927, 0.0913], ["Bi", "4a", 0.2408, 0.7173, 0.7044], ["Bi", "4a", 0.249, 0.6286, 0.4692], ["Se", "4a", 0.1553, 0.7652, 0.9338], ["Se", "4a", 0.1631, 0.2923, 0.6851], ["Se", "4a", 0.2018, 0.1775, 0.9047], ["Se", "4a", 0.223, 0.0997, 0.134], ["Se", "4a", 0.2338, 0.5266, 0.0274], ["Se", "4a", 0.232, 0.5657, 0.7717]], "relaxed_in": "r²SCAN+rVV10", "starting_structure": "a measured one from the Crystallography Open Database"}, "ground_state": {"method": "r²SCAN+rVV10", "program": "dft", "energy_above_hull_meV_per_atom": 0, "magnetic_order": "none"}, "notes_on_the_results": {"notes": ["Every transition is moved up by 0.31 eV, which makes the least direct gap 1.52 eV, as in HSE06. The band gap in HSE06 is 1.20 eV, and without phonons nothing is absorbed between the two.", "The transition across r²SCAN+rVV10's least direct gap, at the zone-boundary point k = (0, 0, 0.5), is weak: its Kane energy 2|p|²/m is 0.23 eV, as a mean over polarisations (0.02 along a, 0.35 along b and 0.33 along c). Several states lie at each end, and the Kane energy is summed over those at one end. The first transition at that point whose mean Kane energy is 1 eV or more lies 0.65 eV higher.", "The polarisations' onsets lie close together: their spread, from where one reaches 1 per μm to where all do, is 0.05 eV.", "Up to 9 eV, the mean ε₂, smoothed by 0.1 eV, has peaks of 9.7 at 2.1 eV and 13 at 3.8 eV.", "Light of 589 nm lies above the direct gap, so the index there is the real part of a complex one, which we haven't tested and which can change fast with the wavelength. The mean index doesn't rise from 656 nm to 486, where it is 4.42 and 3.46, so it has no Abbe number.", "Sunlight (AM1.5G) offers 40.0 mA/cm² above the band gap of 1.20 eV, of which a film 500 nm thick on a mirror, with no reflection at its front, absorbs 25.5 by direct transitions. With only the radiative loss of a perfect absorber with that gap, a film's efficiency would be 21.0%. With so indirect a gap a real film also absorbs with a phonon's help, as silicon does, and could be far more efficient.", "Spin–orbit coupling, which is left out, narrows the least direct gap by 0.33 eV, and may move the onsets by as much. A solar cell's efficiency could be far from this one.", "The remaining notes are on the crystal's structure and ground state.", "The ground state's band edges weren't searched for again with spin–orbit coupling, so its gap with that may be too wide."]}, "run_times": {"this_property": ["HSE06 single point with band energies (40 atoms, 4 k-points, bands at 9 k-points): 2.1 min on 32 vCPUs (AMD EPYC).", "r²SCAN+rVV10 single point with independent-particle optics (40 atoms, 32 k-points, 543 bands, k·p interpolation between the k-points): 3.5 min on 16 vCPUs (AMD EPYC).", "r²SCAN+rVV10 single point with independent-particle optics (40 atoms, 32 k-points, 1 k-point for the optics, 103 empty bands): 2.7 min on 16 vCPUs (AMD EPYC).", "Together these used 2.8 vCPU-hours."]}}